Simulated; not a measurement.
{"formula": "HfAgZn14", "space_group": "Amm2", "property": "relaxed structure and formation energy", "method": {"name": "r²SCAN", "program": "dft", "known_error": "On alloys and other crystals with few anions or none in our tests, it missed measured formation enthalpies by 0.05 eV per atom and volumes by 1.5% on average. Its competing phases and elements may have used any of our builds. Put on one zero, their energies agreed within 0.13 meV per atom in nine of ten, but about one magnetic run in fifty ended in another state."}, "notes": ["The values with spin–orbit coupling rest on a further run, with no atom moved. All the others leave it out.", "The hull is built from a list of measured and predicted phases of these elements, in the same method. Most of those were relaxed by a learned potential and then loosely by DFT, which in a few left the potential's cell as it was.", "In our tests the cohesive energies of 22 transition metals missed by 0.4 eV per atom on average, and a compound carries its elements' errors in proportion.", "The states at the Fermi level are averaged over about 0.1 eV.", "A label such as Zn1 counts that element's sites, in the structure's order.", "The formation energy is relative to hcp Hf, fcc Ag and hcp Zn.", "Our list of phases has no other structure of this formula, so none was compared."], "structure": {"cell": {"a": 8.428, "b": 6.283, "c": 9.162}, "sites": [["Hf", "2a", 0, 0, 0], ["Ag", "2a", 0, 0, 0.4391], ["Zn", "2b", 0.5, 0, 0.414], ["Zn", "2b", 0.5, 0, 0.9815], ["Zn", "4c", 0.2456, 0, 0.2419], ["Zn", "4c", 0.2574, 0, 0.8044], ["Zn", "4d", 0, 0.205, 0.7212], ["Zn", "4e", 0.5, 0.2116, 0.7006], ["Zn", "8f", 0.2581, 0.2153, 0.5252]], "relaxed_in": "r²SCAN", "before_relaxation": {"source": "a calculated one from the Alexandria database", "space_group": "Amm2", "cell": {"a": 8.661, "b": 6.324, "c": 9.272}, "sites": [["Hf", "2a", 0, 0, 0], ["Ag", "2a", 0, 0, 0.4414], ["Zn", "2b", 0.5, 0, 0.417], ["Zn", "2b", 0.5, 0, 0.98], ["Zn", "4c", 0.2441, 0, 0.2446], ["Zn", "4c", 0.2567, 0, 0.8051], ["Zn", "4d", 0, 0.2057, 0.7217], ["Zn", "4e", 0.5, 0.2148, 0.6999], ["Zn", "8f", 0.256, 0.2168, 0.5266]]}}, "values": {"formation_energy_eV_per_atom": -0.021, "energy_above_hull_meV_per_atom": 77, "cohesive_energy_eV_per_atom": 1.89, "band_gap_eV": 0.0, "states_at_fermi_level_per_eV_per_atom": 0.24, "unenhanced_sommerfeld_coefficient_mJ_per_K2_per_mol_of_atoms": 0.56, "density_g_per_cm3": 8.23, "volume_Å3_per_atom": 15.16, "magnetic_order": "none", "formation_energy_with_spin_orbit_eV_per_atom": -0.021, "band_gap_with_spin_orbit_eV": 0.0, "states_at_fermi_level_with_spin_orbit_per_eV_per_atom": 0.24, "dimensions_of_bonding": 3, "is_polar": true, "nearest_neighbours_Å": {"Zn–Zn": 2.58, "Ag–Zn": 2.68, "Hf–Zn": 2.75}, "neighbours": {"Hf": "12 Zn at 2.75 to 3.03 Å and 2 Ag at 3.19 Å", "Ag": "10 Zn at 2.68 to 2.89 Å and 2 Hf at 3.19 Å [distorted anticuboctahedron]", "Zn1": "12 Zn at 2.65 to 3.20 Å [distorted anticuboctahedron]", "Zn2": "14 Zn at 2.61 to 3.21 Å", "Zn3": "12 Zn at 2.66 to 3.21 Å, 1 Ag at 2.75 Å and 1 Hf at 3.03 Å", "Zn4": "11 Zn at 2.61 to 3.20 Å and 1 Hf at 2.81 Å [distorted anticuboctahedron]", "Zn5": "7 Zn at 2.58 to 2.82 Å, 2 Ag at 2.72 and 2.89 Å and 2 Hf at 2.75 and 2.86 Å", "Zn6": "11 Zn at 2.60 to 2.94 Å", "Zn7": "9 Zn at 2.60 to 2.93 Å, 1 Ag at 2.68 Å and 1 Hf at 2.83 Å"}, "lowest_mixture_of_other_formulas": [{"formula": "Hf5Zn39", "space_group": "C2/m", "share_of_atoms": 0.393, "formation_energy_eV_per_atom": -0.155, "structure_is_by_analogy": true}, {"formula": "AgZn5", "space_group": "P-62m", "share_of_atoms": 0.375, "formation_energy_eV_per_atom": -0.032, "structure_is_from": "OQMD"}, {"formula": "HfZn12", "space_group": "I4/mmm", "share_of_atoms": 0.232, "formation_energy_eV_per_atom": -0.106, "structure_is_from": "Alexandria"}], "energy_above_that_mixture_meV_per_atom": 77}, "notes_on_the_results": {"notes": ["DFT reaches this structure both by itself and after a learned potential has taken the relaxation's first steps. No distortion of lower symmetry was looked for, except any that an order of spins or orbitals brings, so the crystal may be unstable against one.", "No lower state came from starting with parallel or opposed spins."]}, "run_times": {"relaxation_and_ground_state": ["The learned potential PET-MAD, first guess at the structure, which DFT may not use (16 atoms): 7 s on 4 vCPUs (AMD EPYC).", "r²SCAN single point, 6 runs (16 atoms): from 26 s (144 k-points, light settings) to 31 s (48 k-points, spin-polarised) on 4 vCPUs (Intel Xeon), summing to 2.8 min.", "r²SCAN single point, 8 runs: from 21 s (16 atoms, 144 k-points, spin-polarised, light settings) to 85 s (32 atoms, 96 k-points, spin-polarised, light settings) on 16 vCPUs (Intel Xeon), summing to 7.0 min.", "r²SCAN relaxation, 3 runs (16 atoms): from 8 s (60 k-points, 5 steps) to 2.3 min (1,008 k-points, 5 steps) on 16 vCPUs, summing to 3.2 min.", "r²SCAN single point with band energies (16 atoms, 245 k-points, bands at 173 k-points): 33 s on 16 vCPUs (Intel Xeon).", "r²SCAN single point with density of states (16 atoms, 108 k-points, 864-point k-mesh for the density of states): 23 s on 16 vCPUs (Intel Xeon).", "r²SCAN+SOC single point with density of states (16 atoms, 108 k-points, 864-point k-mesh for the density of states): 2.0 min on 16 vCPUs (Intel Xeon).", "Together these used 3.7 vCPU-hours."]}}